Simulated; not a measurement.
{"molecule": "SnCl(OH)2", "what": "The cross section and rate for the ionisation of chlorodihydroxotin by electrons, with its polarisability, in the gas", "formula": "H2ClO2Sn", "ligands": {"OH": "hydroxo"}, "about": "Each species is calculated as one molecule in vacuum, in its lowest form found. Molecules are chosen to fill series, and some have never been made.", "series": ["The ions of MCl(OH)2, in the gas", "The ions of Sn(OH)2X, in the gas", "The ions of SnClX2, in the gas", "The ions of SnClₙ(OH)2, in the gas", "The ions of SnCl₃₋ₙ(OH)ₙ, in the gas", "The ions of SnCl(OH)ₙ, in the gas"], "method": {"structure": "The lowest form found of the neutral, a doublet, from starts that the learned potential OrbMol-v2 proposed. It was relaxed in ωB97X-D3(BJ), in PySCF.", "cross_section": "The binary-encounter-Bethe (BEB) model of Kim and Rudd (Phys. Rev. A 50, 3954), a formula with no fitted constant, on the binding and kinetic energies of Hartree–Fock orbitals from PySCF 2.15.1. Those are in def2-TZVP. The level with the largest share (92%) of the orbital that ωB97X-D3(BJ)'s ion lacks is moved to ωB97M-V's vertical ionisation energy, as is any that lies above that, and the others keep Hartree–Fock's energies, which are often too deep. The rates depend strongly on those levels, so they're rougher than the peak. It's the total over all the ions that a collision gives, but leaves out excitation followed by autoionisation. Orbitals of like energies are listed together. Atoms beyond Ne have that basis uncontracted, and SBKJC core potentials, after Huo and Kim (Chem. Phys. Lett. 319, 576). Ionisation from those cores is left out.", "on_G₀W₀'s_levels": "The same sum, on ωB97X-D3(BJ)'s orbitals in that basis, with their binding energies from PySCF's G₀W₀ (density-fitted, by analytic continuation), and with no level moved. Each estimates a band of the photoelectron spectrum, without spin–orbit coupling, though beyond about 20 eV a real band often breaks up into satellites. Levels that DFT puts deeper than 40 eV only keep DFT's energies, and are marked so. A level's make-up is Löwdin's, in the free atoms' orbitals. Each spin has levels of its own, which only roughly stand for the ion's multiplets.", "dipole_and_polarisability": "ωB97M-V without its VV10 term, in PySCF, with all electrons in x2c-TZVPPall and diffuse functions. The polarisability is the electronic part alone, from the dipole in small static fields."}, "checks_against_measurements": ["On 13 measured peak cross sections of main-group molecules (etchants, CO2 and halides of Si, Ga, Ge and Sn), BEB on Hartree–Fock's levels is off by a mean of 1.54 Å² (20.6%), and it misses the limits that were set beforehand (20% in values, 50% in their differences, and 85% of those with the right sign). Its mean signed error is -9.8%, and its largest is 3.71 Å². Its differences between related molecules are 38% off, and 10 of the 11 that are clearly not zero have the right sign. On those 13, BEB on G₀W₀'s levels is off by 22.7%, and misses the limits too. On 7 more (alcohols, oxides of nitrogen and C2H2), which are too few to judge, the two are off by 12.5% and 20.6%, or 16.1% and 19.5% with a rough value for SiMe4.", "The rates, and the cross sections away from the peak, aren't checked.", "On 240 measured photoelectron bands up to 20 eV, of 50 small closed-shell molecules with no metal (matched in order), G₀W₀ is off by a mean of 0.24 eV (1.6%) and at most 1.0 eV, which passes the limit of 3% that was set beforehand. On 58 measured first bands of closed shells, many with heavy atoms, G₀W₀ is off by a mean of 0.15 eV (1.3%) and at most 0.5 eV, which passes the limit of 3% that was set beforehand. Radicals' aren't checked.", "On 16 measured polarisabilities (of hydrides, halides, three metallocenes and OsO4), ωB97M-V is off by a mean of 0.31 Å³ (3.6%), which passes the limit of 6% that was set beforehand, as do its trends. It had no case like this one, so this counts as unchecked."], "vertical_ionisation_energy_eV": {"ωB97M-V": 9.29, "PBE0-D3(BJ)": 9.22, "r²SCAN-D4": 9.16, "B2GP-PLYP-D3(BJ)": 9.2, "CCSD(T)": 9.18}, "Hartree–Fock_orbitals_[binding_eV,kinetic_eV,electrons]": [[10.3, 26.3, 1, "moved to the ionisation energy"], [12.6, 24.6, 1], [12.7, 27.3, 3], [13.1, 37.9, 1], [13.4, 56.3, 1], [13.9, 58.4, 1], [14.0, 41.4, 1], [14.0, 49.9, 2], [14.7, 48.5, 1], [15.1, 54.6, 1], [16.1, 37.0, 1], [16.9, 37.7, 1], [17.6, 53.7, 2], [19.2, 40.7, 1], [19.8, 38.3, 1], [29.3, 14.3, 2], [35.6, 71.8, 3], [36.2, 71.3, 1], [559.6, 794.5, 4]], "BEB_cross_section_Å²": {"10 eV": 0.0629, "12 eV": 0.244, "15 eV": 1.06, "20 eV": 3.19, "30 eV": 6.32, "50 eV": 9.0, "70 eV": 9.68, "100 eV": 9.54, "200 eV": 7.71, "500 eV": 4.59, "1000 eV": 2.8}, "its_peak": {"eV": 78, "Å²": 9.72}, "BEB_rate_coefficient_for_Maxwellian_electrons_m³_per_s": {"kT = 2 eV": {"value": 1.8e-16, "with_the_methods'_highest_and_lowest_ionisation_energies": [1.8e-16, 1.9e-16]}, "kT = 3 eV": {"value": 1.6e-15, "with_the_methods'_highest_and_lowest_ionisation_energies": [1.6e-15, 1.6e-15]}, "kT = 5 eV": {"value": 1.1e-14, "with_the_methods'_highest_and_lowest_ionisation_energies": [1.1e-14, 1.1e-14]}, "kT = 10 eV": {"value": 6.3e-14, "with_the_methods'_highest_and_lowest_ionisation_energies": [6.3e-14, 6.3e-14]}}, "on_G₀W₀'s_levels": {"G₀W₀_levels_[binding_eV,kinetic_eV,electrons,make-up]": [[9.5, 31.9, 1, "29% Sn 5s, 28% O 2p"], [11.8, 36.3, 4, "66% Cl 3p, 33% O 2p"], [11.8, 54.0, 1, "84% O 2p"], [12.2, 41.2, 1, "47% O 2p, 46% Cl 3p"], [12.2, 50.0, 1, "72% O 2p, 27% Cl 3p"], [12.6, 42.1, 2, "57% O 2p, 31% Cl 3p"], [13.0, 44.3, 2, "63% O 2p, 22% Cl 3p"], [13.4, 52.1, 1, "78% O 2p"], [14.9, 35.1, 1, "35% O 2p, 31% Cl 3p"], [15.4, 35.5, 1, "36% O 2p, 27% Cl 3p"], [16.2, 55.7, 2, "74% O 2p"], [18.1, 37.5, 2, "58% O 2p, 23% Sn 5s"], [24.8, 14.5, 2, "88% Cl 3s"], [30.5, 72.4, 3, "74% O 2s"], [30.9, 71.0, 1, "73% O 2s"], [523.1, 793.9, 4, "100% O 1s", "DFT's"]], "BEB_cross_section_Å²": {"10 eV": 0.0377, "12 eV": 0.23, "15 eV": 1.55, "20 eV": 4.04, "30 eV": 7.49, "50 eV": 10.4, "70 eV": 11.1, "100 eV": 10.8, "200 eV": 8.67, "500 eV": 5.12, "1000 eV": 3.11}, "its_peak": {"eV": 76, "Å²": 11.1}, "BEB_rate_coefficient_for_Maxwellian_electrons_m³_per_s": {"kT = 2 eV": 2.3e-16, "kT = 3 eV": 2e-15, "kT = 5 eV": 1.4e-14, "kT = 10 eV": 7.5e-14}, "agreement": "Its first level, at 9.49 eV, is 2% above ωB97M-V's vertical ionisation energy. Its peak is 14% above that on Hartree–Fock's levels, and its rate at kT = 3 eV is 29% above theirs."}, "in_ωB97M-V": {"dipole_moment_D": 2.27, "mean_polarisability_Å³": 9.69}, "atoms_in_ωB97X-D3(BJ)_Å": "Sn 0.000 0.000 0.000; Cl 1.470 1.818 -0.200; O 0.207 -0.773 1.785; H 0.205 -0.116 2.488; O 0.651 -1.443 -1.149; H 0.927 -1.139 -2.020", "run_times": ["ωB97X-D3(BJ) relaxations of a neutral species, with its vibrations, and its single points in four functionals and with spin–orbit coupling, and its ions at that structure, its Hartree–Fock orbitals and its dipole in small fields, in PySCF (6 atoms): 495 s on 4 vCPUs (AMD EPYC).", "ωB97X-D3(BJ) single points of a neutral and its cation, with the neutral's Hartree–Fock orbitals and G0W0 levels, in PySCF (6 atoms): 71 s on 4 vCPUs (Intel Xeon)."]}